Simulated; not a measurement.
{"film": "amorphous In–Ga–Zn oxide (In:Ga:Zn = 3:1:1)", "defect": "an oxygen vacancy", "method": "Plane-wave PAW DFT in VASP 6.6.1, with the potentials In_d, Ga_d_GW, Zn, O and H, at 450 eV, in a periodic amorphous cell of about 72 metal atoms, made self-consistent at the one k-point (¼, ¼, ¼). Each run begins with a rough one in PBEsol, which in a charged cell gives a BRMIX warning, as it starts from neutral atoms. Every run is a single point at a structure that r²SCAN relaxed in our DFT code, in a cell that a learned potential had quenched. A defect's structure is a minimum from a search about one site. It needn't be the lowest there, nor its charge the stable one. The cell has one defect for about 100 O, and a uniform background cancels any charge. Its O are matched to the perfect film's by the least movement, which also names any vacant site, and a distance from the defect is from the nearest of that site and its H. r²SCAN and LAK are meta-GGAs, and HSE06 is a screened hybrid. A quadrupole coupling, as NMR sees it, is C_Q = eQV_zz/h, where V_zz is the largest principal value in size of the electric field gradient at the nucleus, with the atoms at rest and no spin. η is that tensor's asymmetry, from 0 to 1, and near 1 the sign of C_Q means little. Q is 2.85783 for ²H, −25.58 for ¹⁷O, 772 for ¹¹⁵In, 107 for ⁷¹Ga and 122 for ⁶⁷Zn, in mb (Pyykkö, Mol. Phys. 116, 1328, 2018), the last good to 8%. The cores are frozen, so their polarisation is left out. The atoms described are any H, any hydroxyl's O, the nearest metal to any H on metal and, where electrons are trapped, the nearby metal or pair of metals whose spheres gain most s electrons in r²SCAN. Beside an H, those must also match the metals that hold the electrons in our DFT code. If that leaves no O or no metal, the most changed one is added, which is that within 4 Å whose 1s level the defect moves most, up or down. In, Ga and Zn count as bonded to O within 2.65, 2.35 and 2.5 Å, and to H within 2.45, 2.2 and 2.25, and H to O within 1.3.", "film's_making": "The film is modelled by 8 cubic, periodic and stoichiometric cells of 168 atoms, with no surface and no hydrogen of their own. A learned potential cooled each from a melt, at 10 K/ps from 1,900 to 700 K, at no pressure. r²SCAN relaxed the cells to zero pressure, though a cube keeps a shear stress of about 1 GPa, and aged them: it put a vacancy (neutral, and +2) or a proton at each O, or a hydride beside each metal atom, relaxed, undid that and relaxed again, and kept any form that was over 0.04 eV lower with no O–O or metal–metal bond. A wider search can still find lower ones. A sputtered or ALD film isn't made so, and its structure may differ.", "known_errors": "Against PySCF's r²SCAN with all electrons in 11 small molecules, the gradients at In, Ga and Zn were on average 10 to 12% too small with the usual potentials, and 2 to 4% with semicore ones, which free the next s and p shells. With either they were about 4% too small at O, and 3% too large at H. In four cells of amorphous InGaZnO₄, semicore potentials raised In's by 10%, Ga's by 9% and Zn's by 4%. No value here is corrected for that. In five defects' cells with the usual potentials, a cutoff of 600 eV or four k-points moved an element's in r²SCAN by under 1% on average. No larger cell was tried, and no second code has repeated a film.", "lab_check": "Against seven measured couplings of Zn, Ga and O in crystalline oxides and hydroxides, r²SCAN's median miss was 20%, which misses our bar of 15%, LAK's 20% and HSE06's 18%. r²SCAN's were 20 to 26% too small at three Ga, 43% at the one Zn, and up to 17% too large at three O. With semicore potentials, which we tried afterwards, its median miss was 18%. We found none at In or H, or in a film.", "series": "Quadrupole couplings: oxygen vacancies in amorphous In–Ga–Zn oxide (In:Ga:Zn = 3:1:1)", "cell": {"name": "cell 8, site 148", "atoms_with_no_defect": "In42 Ga14 Zn14 O98", "side_Å": 12.97, "film's_density_g/cm³": 6.27}, "charge": "+2", "metals_about_the_vacant_site_in_the_perfect_film": "InGa2", "atoms_within_4_Å_of_the_defect_or_described_below,_by_their_numbers_in_this_cell,_xyz_in_Å": "the vacant site: 0.00 0.00 0.00; Ga 50: -1.43 1.30 0.79; Ga 55: -0.67 0.08 -2.10; O 166: -1.83 -0.83 -0.92; O 84: -0.85 0.19 2.11; O 150: -1.23 1.81 -1.01; O 90: 2.59 0.06 0.20; O 114: 1.00 1.03 -2.40; In 21: 1.95 -1.86 0.85; O 161: 0.33 -2.97 0.03; O 141: 0.20 -1.63 -2.57; O 116: 1.35 2.77 0.23; In 30: 2.88 -0.15 -1.84; In 39: -1.33 -2.77 -1.58; O 77: -3.26 0.83 1.14; O 140: 1.90 -1.15 2.78; In 0: 0.42 3.18 -1.56; O 133: -1.32 3.00 1.50; In 14: 0.70 0.34 3.60; Zn 68: -1.11 -3.33 1.28; O 153: 2.89 -2.33 -1.08; In 4: -2.86 -0.70 2.52; O 91: -1.89 0.83 -3.28; In 36: 3.25 2.12 0.52; Zn 61: -3.72 -0.60 -1.32", "nuclei": [{"nucleus": "¹⁷O of atom 166", "is": "the most changed O within 4 Å", "neighbours_(and_how_many_O_each_metal_has)": "Ga at 1.88 Å (5 O), Zn at 1.95 Å (4 O), In at 2.11 Å (6 O)", "from_the_defect_Å": 2.21, "in_the_perfect_film": "Zn at 1.87 Å (4 O), Ga at 1.92 Å (6 O), In at 2.03 Å (6 O)", "moved_from_there_Å": 0.45, "in_the_perfect_film_in_r²SCAN": {"C_Q_MHz": 4.68, "η": 0.34}, "C_Q_MHz": {"r²SCAN": -3.04, "LAK": -2.97, "HSE06": -3.04}, "η": {"r²SCAN": 0.77, "LAK": 0.68, "HSE06": 0.86}}, {"nucleus": "⁷¹Ga of atom 55", "is": "the most changed metal within 4 Å", "neighbours": "O at 1.86, 1.88, 1.95, 1.97 and 2.12 Å; nearest metal In at 2.97 Å", "from_the_defect_Å": 2.2, "in_the_perfect_film": "O at 1.92, 1.95, 1.98, 2.02, 2.05 and 2.33 Å; nearest metal Ga at 2.94 Å", "moved_from_there_Å": 0.28, "in_the_perfect_film_in_r²SCAN": {"C_Q_MHz": 16.8, "η": 0.17}, "C_Q_MHz": {"r²SCAN": 20.5, "LAK": 20.5, "HSE06": 21.2}, "η": {"r²SCAN": 0.51, "LAK": 0.51, "HSE06": 0.52}}], "other_atoms_within_4_Å": {"columns": "the atom (and its neighbours), its distance from the defect in Å, C_Q in MHz in the perfect film in r²SCAN, the same here in r²SCAN, LAK and HSE06, and η here in r²SCAN", "rows": ["Ga 50 (4 O, was 5 O) 2.09 22.4 -22.4 -22.6 -23.4 0.72", "O 84 (In2Ga, was In2GaZn) 2.29 -2.35 4.84 4.53 5.06 0.71", "O 150 (InGa3) 2.41 3.33 -3.30 -3.23 -3.37 0.61", "O 90 (In3) 2.60 4.42 4.81 4.29 5.19 0.41", "O 114 (In2Ga2) 2.80 1.98 2.52 2.48 2.53 0.57", "In 21 (5 O) 2.82 -179 288 283 304 0.55", "O 161 (In3Zn) 2.99 3.67 3.76 3.48 3.98 0.09", "O 141 (In2Ga, was In3Ga) 3.05 4.02 3.82 3.51 4.08 0.51", "O 116 (In3) 3.09 4.23 3.96 3.50 4.28 0.28", "In 30 (6 O) 3.42 -240 -298 -296 -318 0.31", "In 39 (6 O) 3.45 156 165 163 173 0.61", "O 77 (InGa2) 3.55 5.79 5.39 5.03 5.61 0.42", "O 140 (In3) 3.56 4.37 4.17 3.82 4.43 0.46", "In 0 (6 O) 3.57 183 171 168 180 0.91", "O 133 (In2GaZn) 3.60 2.93 3.74 3.49 3.93 0.43", "In 14 (5 O) 3.69 138 -164 -163 -175 0.74", "Zn 68 (4 O) 3.74 20.4 -23.4 -23.6 -24.5 0.81", "O 153 (In4) 3.87 3.09 1.93 1.80 2.03 0.71", "In 4 (5 O) 3.88 88 144 141 153 0.68", "O 91 (InGa2) 3.88 4.48 4.33 4.13 4.48 0.62", "In 36 (6 O) 3.91 187 -188 -186 -197 0.30", "Zn 61 (4 O) 3.99 -14.7 -11.1 -11.2 -11.5 0.64"]}, "run_times": ["r²SCAN ground state, with core levels and field gradients, in VASP, 2 runs (167 to 168 atoms): 690 to 694 s each on 16 vCPUs (AMD EPYC).", "LAK ground state, with core levels and field gradients, in VASP (167 atoms): 951 s on 16 vCPUs (AMD EPYC).", "HSE06 ground state, with core levels and field gradients, in VASP (167 atoms): 2,586 s on 16 vCPUs (Intel Xeon)."]}